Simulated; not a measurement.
{"formula": "Ba2Sr2Zn3", "space_group": "R-3m", "property": "electric field gradients and quadrupole couplings", "method": {"name": "r²SCAN", "program": "dft", "known_error": "In our tests on 74 crystals, none a known magnet or with a U, 83 quadrupole couplings lay typically 10% from the measured ones, but small ones can be far off, and in four salts with nearly degenerate d orbitals Fe's Mössbauer splittings were mostly 1.6 to 3 times too large."}, "notes": ["The gradients are for atoms at rest. Vzz is the tensor's principal value of largest size. A coupling is the size of eQVzz/h, for the isotope's tabulated quadrupole moment Q (Stone, IAEA, INDC(NDS)-0833, 2021). A site's number counts its element's sites in the structure's order.", "The gradients are those of the magnetic state, whose order, uneven filling of the orbitals or slight distortion can give a site a gradient or an asymmetry that the structure's symmetry forbids. Where it makes a site's atoms differ, the largest is given. An NQR line leaves out the hyperfine field of that order, which would split it."], "caution": "Some of these results are doubtful; see the notes after them.", "structure": {"cell": {"a": 5.588, "c": 28.022}, "sites": [["Ba", "6c", 0, 0, 0.1228], ["Sr", "6c", 0, 0, 0.3715], ["Zn", "3a", 0, 0, 0], ["Zn", "6c", 0, 0, 0.2545]], "relaxed_in": "r²SCAN", "starting_structure": "a calculated one from the Alexandria database"}, "values": {"sites": {"Ba": {"Vzz_1e21_V_per_m2": -1.29, "asymmetry": 0.0, "isotope": "137Ba", "quadrupole_coupling_size_MHz": 7.38, "highest_NQR_line_MHz": 3.69}, "Sr": {"Vzz_1e21_V_per_m2": 3.23, "asymmetry": 0.0, "isotope": "87Sr", "quadrupole_coupling_size_MHz": 23.8, "highest_NQR_line_MHz": 3.97}, "Zn1": {"Vzz_1e21_V_per_m2": 2.24, "asymmetry": 0.0, "Vzz_axis": "along c (towards a neighbouring Ba)", "isotope": "67Zn", "quadrupole_coupling_size_MHz": 6.6, "highest_NQR_line_MHz": 1.98}, "Zn2": {"Vzz_1e21_V_per_m2": 0.71, "asymmetry": 0.0, "Vzz_axis": "along c (towards a neighbouring Sr)", "isotope": "67Zn", "quadrupole_coupling_size_MHz": 2.11, "highest_NQR_line_MHz": 0.632}}}, "ground_state": {"method": "r²SCAN", "program": "dft", "energy_above_hull_meV_per_atom": 61, "magnetic_order": "ferromagnetic", "kind_of_order_is_decided_in_this_method": false}, "notes_on_the_results": {"notes": ["At Ba and Sr, a coarser mesh of k-points may change the gradient by up to a quarter, or by 0.04 × 10²¹ V/m² where it is small.", "The remaining notes are on the crystal's structure and ground state.", "The magnetic order is undecided, since the lowest states are too close to rank with confidence. DFT often gives a metal weak moments that the real one lacks, so this one's may not be real."]}, "run_times": {"this_property": ["r²SCAN single point with electric field gradients, 2 runs (7 atoms, spin-polarised): 30 s (864 k-points) and 46 s (1,728 k-points) on 16 vCPUs (AMD EPYC)."]}}